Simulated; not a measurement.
{"formula": "CoAsTe", "space_group": "Pbca", "property": "refractive index and optical absorption", "method": {"name": "r²SCAN by independent particles, moved to HSE06's gap, without excitons, local fields, phonons or spin–orbit coupling", "program": "dft"}, "notes": ["The onsets share the error of HSE06's gap. In our tests on eight compounds of Cr, Fe, Co or Ni without moments, HSE06's gap was always wider than the measured one, by 0.5 to 2.3 eV, about as much as it lay above plain r²SCAN's.", "Coordinates of k are in the reciprocal axes of the conventional cell."], "caution": "Some of these results are doubtful; see the notes after them.", "values": {"refractive_index_at_long_wavelengths": 4.67, "electronic_permittivity": 21.8, "refractive_index_at_589_nm": 5.45, "refractive_index_at_589_nm_by_polarisation": {"along a": 5.55, "along b": 5.19, "along c": 5.62}, "birefringence_at_long_wavelengths": 0.076, "birefringence_at_589_nm": 0.427, "abbe_number": null, "onset_of_direct_absorption_at_1_per_μm_eV": 0.82, "onset_above_band_gap_eV": 0.22, "onset_of_direct_absorption_at_10_per_μm_eV": 1.54, "direct_absorption_at_589_nm_per_μm": 44, "efficiency_of_an_ideal_solar_cell_0.5_μm_thick_by_direct_absorption_percent": 16.2}, "structure": {"cell": {"a": 5.985, "b": 6.1, "c": 11.956}, "sites": [["Co", "8c", 0.0103, 0.1713, 0.1207], ["As", "8c", 0.1382, 0.6772, 0.5618], ["Te", "8c", 0.1208, 0.0552, 0.3214]], "relaxed_in": "r²SCAN", "starting_structure": "a guess, made by putting other elements into another crystal's structure, and relaxing or resizing it with learned potentials"}, "ground_state": {"method": "r²SCAN", "program": "dft", "energy_above_hull_meV_per_atom": 0, "magnetic_order": "none"}, "notes_on_the_results": {"notes": ["The shift to HSE06's gap, of 0.37 eV, is probably set by d or f levels. It would then be false for the other transitions, and this spectrum far from the real one.", "Every transition is moved up by 0.37 eV, which makes the least direct gap 0.67 eV, as in HSE06. The band gap in HSE06 is 0.60 eV, and without phonons nothing is absorbed between the two.", "The transition across r²SCAN's least direct gap, at a point near k = (0, 0, 0.38), is forbidden or nearly so: its Kane energy 2|p|²/m is under 0.01 eV. The first transition at that point whose mean Kane energy is 1 eV or more lies 1.71 eV higher.", "Some polarisation reaches 1 per μm at 0.80 eV, and at 0.91 eV all of them do, a spread of 0.11 eV. By axis, it is first reached at 0.84 eV along a, 0.91 eV along b and 0.80 eV along c.", "Up to 8 eV, the mean ε₂, smoothed by 0.1 eV, has a peak of 28 at 2.8 eV.", "Light of 589 nm lies above the direct gap, so the index there is the real part of a complex one, which we haven't tested and which can change fast with the wavelength. The mean index doesn't rise from 656 nm to 486, where it is 5.83 and 5.15, so it has no Abbe number.", "Sunlight (AM1.5G) offers 62.2 mA/cm² above the band gap of 0.60 eV, of which a film 500 nm thick on a mirror, with no reflection at its front, absorbs 53.7 by direct transitions. With only the radiative loss of a perfect absorber with that gap, a film's efficiency would be 16.2%. That is as uncertain as the absorption near the edge.", "The shift exceeds the gap that it corrects, so the strength of the absorption near the edge is uncertain. If p, d or f levels of Te form a band edge, spin–orbit coupling mixes them, which can brighten a weak or forbidden transition, though not one that parity forbids, and can shrink the spread between polarisations.", "If this gap lies between the filled and the empty d levels of Co, HSE06 may overstate it, since in pyrite it sets such levels over 1 eV farther apart than GW does (Zhang and Jiang, 2021, Front. Chem. 9, 747972). The onsets would then be too high, and the index too low.", "The remaining notes are on the crystal's structure and ground state.", "The ground state's band edges weren't searched for again with spin–orbit coupling, so its gap with that may be too wide.", "In r²SCAN, a gap as narrow as this crystal's is often half the real one, or less."], "on_the_method": {"known_error": "In our test on pyrite, in which so large a shift was set by d levels, this method put the edge of absorption over 1 eV too high."}}, "run_times": {"this_property": ["HSE06 single point with band energies, 2 runs (24 atoms, 75 k-points): 2.1 min (bands at 8 k-points) and 2.3 min (bands at 11 k-points) on 32 vCPUs (Intel Xeon).", "HSE06 single point (24 atoms, 75 k-points): 2.2 min on 32 vCPUs (Intel Xeon).", "r²SCAN single point with independent-particle optics (24 atoms, 72 k-points, 318 bands, k·p interpolation between the k-points): 5.6 min on 4 vCPUs (Intel Xeon).", "r²SCAN single point with independent-particle optics (24 atoms, 72 k-points, 1 k-point for the optics, 69 empty bands): 2.3 min on 4 vCPUs (Intel Xeon).", "Together these used 4.0 vCPU-hours."]}}